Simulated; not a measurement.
{"property": "formation energy and charge levels of a defect in a 2D semiconductor or insulator", "host": "monolayer HfS₂ (1T)", "formula": "HfS2", "defect": "C on a site of S beside C on a site of S across the layer", "symbol": "C_S–C_S(across)", "series": ["Atoms on a site of S, beside another of the same across the layer, in monolayer HfS₂, with what is put in changing", "Monolayers with C on the site of an anion beside C on the site of an anion across the layer, with the host changing"], "method": "Plane-wave PAW DFT in our DFT code, on a free-standing monolayer that repeats only in its plane, with no symmetry and no vibrations. r²SCAN+rVV10 made 61 rough relaxations in a cell of 36 sites at one k-point, from different sites, remade bonds, random moves and net spins, and from the lowest neutral shapes among 120 relaxations in a learned potential. The search had no starts from the learned potential PET-MAD. In 3,051 other cases its starts gave a neutral form over 0.1 eV (4% of a typical gap) below the other first starts' in 1.0%, and such a form of another defect in 2.4%. That test covered only neutral states. r²SCAN+rVV10 relaxed the lowest few at each charge in the main cell of 108 sites at Γ, and HSE06, which has no dispersion here, relaxed the lowest few of those, and each charge's shape at the next. r²SCAN+rVV10 also tried HSE06's lowest. rev-vdW-DF2 relaxed only r²SCAN+rVV10's lowest, or failing that HSE06's. Each of these three functionals has its own lattice, which is held. Forces were brought under 0.025 eV/Å. The charges from −2 to +2 were tried. The screened hybrid is a single point on HSE06's structure. It is r²SCAN with a share of exact exchange that follows the sheet's calculated screening, from 10% at short range to 100% at long range. Spin–orbit coupling is only in the values that name it, which are single points with any moment along the normal. Each listed charge's lowest state in the main cell was tested by our DFT code's search for lower electronic states. A charged cell is corrected to a lone defect by our own form of the dielectric-slab correction (after Komsa and others, Phys. Rev. X 4, 031044), with r²SCAN+rVV10's static polarisabilities and the far atoms' potentials. The large cell has 192 sites.", "lab_check_and_known_error": "This kind missed its lab check for levels, sites and ionisation energies, and passed it for the type of doping. The levels were measured by tunnelling in Mo and W dichalcogenides on substrates, while these sheets are free, and are themselves uncertain by 0.1 to 0.35 eV. With spin–orbit shifts added, HSE06's one-electron levels missed 21 measured depths by 0.30 eV on average (14% of the gap, against a mark of 10%), mostly by being shallower, and ordered 87% of clearly different pairs rightly. Its charge transition levels missed 12 by 0.29 eV (15%), the screened hybrid's by 0.27 (14%), and both ordered only 55% rightly. HSE06 had the measured type of doping in 24 of 26 cases, and the site, shape or spin in 10 of 14, some of them measured on thicker crystals, and two hosts' ionisation energies missed by 3% on average. Before doubtful measurements were set aside those were 25 of 29, 10 of 15 and, for three hosts, 6%. No formation energy was checked against a measurement. In r²SCAN+rVV10, and mostly in Mo and W dichalcogenides, a cell about twice as large moved formation energies and levels by 0.02 eV on average (under 1% of the mean energy or gap), though a shallow carrier's can move by 0.2. In that functional VASP repeated 49 formation energies to 0.02 eV on average (0.7% of their mean size), and 99 levels to under 0.01 eV (0.3% of the gap). In 59 cases from across this kind, a search with three times the starts found an HSE06 state that was over 0.1 eV lower (4% of a typical gap) at 10 of 195 charges, by up to 0.85 eV, though at none in a Mo or W dichalcogenide.", "definitions": "A defect counts as named while its guests stay near their sites and no other atom leaves its own by most of a bond. Other defects of the same atoms, such as swaps, weren't searched in full. Charge transition levels are thermodynamic, between the lowest shapes and spins found at each charge, and include the weakly screened energy of charging a sheet in vacuum. Of the band gaps, only the screened hybrid's and G₀W₀'s have that energy too, so a level just beyond another method's edge (a negative depth) can be inside a free sheet's gap. The screened hybrid's depths can be a few tenths of an eV too large, as its gap is mostly wider than G₀W₀'s and lacks spin–orbit coupling. A substrate or a dielectric would narrow the gap, and make donors and acceptors shallower. A carrier spreads over the cell if its mean weight on the outer half of the atoms is over 60% of that on all. A charge that is only such a carrier isn't counted, and a method that doesn't hold a charge has no value for its levels. A defect that is positive at mid-gap acts as a donor, and one that is negative as an acceptor, while a neutral one may still be a deep trap. There two charges are given where a level lies within 0.1 eV, and a neutral defect's spread carrier counts as given up. The screening length is 2π times the in-plane polarisability. One-electron levels are Kohn–Sham eigenvalues above that method's valence band, aligned by the far atoms with no charge correction. They're among the ten bands on either side of the last filled one, less those that spread over the cell. Without spin or spin–orbit coupling each holds two electrons. HSE06's solid reservoirs have r²SCAN+rVV10's cells, which are scaled to its own minimum unless they hold layers, chains or molecules. In a limit that is rich in one of the host's elements, the monolayer sets the other's, and no further compound is considered. A method in which the monolayer is unstable against its elements has no such limits. Heights count from the bent sheet, and nearest atoms are in Å from the defect's middle, with z along the normal. Moments are Hirshfeld's. A small v is a vacancy.", "notes": ["In HSE06 the charge -1 is stable over less than 0.15 eV, which is within the method's error."], "host_values": {"lattice_constants_Å": {"HSE06": [3.649], "r²SCAN+rVV10": [3.633], "rev-vdW-DF2": [3.629]}, "bonds_in_HSE06_Å": {"Hf–S": [2.55]}, "band_gap_eV": {"HSE06": 2.18, "screened hybrid": 3.05, "r²SCAN+rVV10": 1.63, "rev-vdW-DF2": 1.22, "r²SCAN+rVV10 with spin–orbit coupling": 1.56, "G₀W₀ from r²SCAN, on HSE06's structure": 3.04}, "valence_band_from_the_vacuum_eV": {"HSE06": -7.06, "screened hybrid": -7.5, "r²SCAN+rVV10": -6.71, "rev-vdW-DF2": -6.52, "r²SCAN+rVV10 with spin–orbit coupling": -6.64}, "static_screening_length_in_r²SCAN+rVV10_Å": 101.8, "carriers_trapped_by_the_perfect_sheet": {"about": "In the same cells and methods, the sheet with no defect was searched for a pair of holes or of electrons that traps itself, from joined atoms and broken bonds, and in HSE06 for a single carrier, from a few distortions. A positive depth means that they are lower trapped than in the band, and a negative one that the state is metastable. No barrier to trapping was calculated, and none of this was checked against a measurement.", "states": [{"carriers": "two holes", "structure_in_HSE06": "Of the host's atoms, these have drawn together: S–S from 3.65 to 2.09 Å. Of the host's atoms, these have drawn apart: Hf–S from 2.55 to 3.66 Å (×2). The sheet bends by 0.2 Å across the cell.", "transition": "(+2/0)", "above_the_valence_band_eV": {"HSE06": -0.27, "screened hybrid": 0.06, "r²SCAN+rVV10": -0.7}}]}, "formation_energy_eV_per_formula_unit": {"HSE06": -5.32, "r²SCAN+rVV10": -5.21, "rev-vdW-DF2": -4.72}}, "formation_energy_when_neutral_eV": {"from graphite and α-S": {"HSE06": 7.16, "r²SCAN+rVV10": 7.23, "rev-vdW-DF2": 6.77, "r²SCAN+rVV10 in the large cell": 7.28}, "on the two limits": "They are lower bounds, since a guest's own compounds with the host's elements may form first, which can raise them by several eV.", "Hf-rich, with C from graphite": {"HSE06": 1.84, "r²SCAN+rVV10": 2.03, "rev-vdW-DF2": 2.05}, "S-rich, with C from graphite": {"HSE06": 7.16, "r²SCAN+rVV10": 7.23, "rev-vdW-DF2": 6.77}}, "energy_to_part_it_into_its_two_neutral_defects_eV": {"HSE06": 3.51, "r²SCAN+rVV10": 3.48, "rev-vdW-DF2": 3.23}, "charge_with_the_Fermi_level_at_mid_gap": {"HSE06": "+1 or 0", "screened hybrid": "+1 or 0", "r²SCAN+rVV10": "0", "rev-vdW-DF2": "0"}, "charges_stable_within_the_gap": {"HSE06": [2, 1, 0, -1], "screened hybrid": [2, 1, 0, -1]}, "charge_transition_levels": [{"transition": "(+2/+1)", "from_the_vacuum_eV": {"HSE06": -6.31, "screened hybrid": -6.35, "r²SCAN+rVV10": -6.33, "rev-vdW-DF2": -6.33, "r²SCAN+rVV10 with spin–orbit coupling": -6.33, "r²SCAN+rVV10 in the large cell": -6.34}, "above_the_valence_band_eV": {"HSE06": 0.75, "screened hybrid": 1.15, "r²SCAN+rVV10": 0.38, "rev-vdW-DF2": 0.19, "r²SCAN+rVV10 with spin–orbit coupling": 0.31, "r²SCAN+rVV10 in the large cell": 0.37}, "below_the_conduction_band_eV": {"HSE06": 1.44, "screened hybrid": 1.91, "r²SCAN+rVV10": 1.25, "rev-vdW-DF2": 1.03, "r²SCAN+rVV10 with spin–orbit coupling": 1.25, "r²SCAN+rVV10 in the large cell": 1.25}}, {"transition": "(+1/0)", "from_the_vacuum_eV": {"HSE06": -6.06, "screened hybrid": -6.06, "r²SCAN+rVV10": -6.02, "rev-vdW-DF2": -6.07, "r²SCAN+rVV10 with spin–orbit coupling": -6.02, "r²SCAN+rVV10 in the large cell": -6.01}, "above_the_valence_band_eV": {"HSE06": 1.0, "screened hybrid": 1.43, "r²SCAN+rVV10": 0.69, "rev-vdW-DF2": 0.45, "r²SCAN+rVV10 with spin–orbit coupling": 0.62, "r²SCAN+rVV10 in the large cell": 0.69}, "below_the_conduction_band_eV": {"HSE06": 1.18, "screened hybrid": 1.62, "r²SCAN+rVV10": 0.94, "rev-vdW-DF2": 0.77, "r²SCAN+rVV10 with spin–orbit coupling": 0.94, "r²SCAN+rVV10 in the large cell": 0.93}}, {"transition": "(0/-1)", "from_the_vacuum_eV": {"HSE06": -4.98, "screened hybrid": -5.04, "r²SCAN+rVV10": -5.09, "rev-vdW-DF2": -5.24, "r²SCAN+rVV10 with spin–orbit coupling": -5.09, "r²SCAN+rVV10 in the large cell": -5.07}, "above_the_valence_band_eV": {"HSE06": 2.08, "screened hybrid": 2.45, "r²SCAN+rVV10": 1.62, "rev-vdW-DF2": 1.28, "r²SCAN+rVV10 with spin–orbit coupling": 1.56, "r²SCAN+rVV10 in the large cell": 1.64}, "below_the_conduction_band_eV": {"HSE06": 0.1, "screened hybrid": 0.6, "r²SCAN+rVV10": 0.01, "rev-vdW-DF2": -0.06, "r²SCAN+rVV10 with spin–orbit coupling": 0.01, "r²SCAN+rVV10 in the large cell": -0.02}}, {"transition": "(-1/-2)", "from_the_vacuum_eV": {"HSE06": -4.43, "screened hybrid": -4.43, "r²SCAN+rVV10": -4.58, "rev-vdW-DF2": -4.79, "r²SCAN+rVV10 with spin–orbit coupling": -4.57, "r²SCAN+rVV10 in the large cell": -4.58}, "above_the_valence_band_eV": {"HSE06": 2.63, "screened hybrid": 3.06, "r²SCAN+rVV10": 2.13, "rev-vdW-DF2": 1.73, "r²SCAN+rVV10 with spin–orbit coupling": 2.07, "r²SCAN+rVV10 in the large cell": 2.12}, "below_the_conduction_band_eV": {"HSE06": -0.45, "screened hybrid": -0.01, "r²SCAN+rVV10": -0.5, "rev-vdW-DF2": -0.51, "r²SCAN+rVV10 with spin–orbit coupling": -0.5, "r²SCAN+rVV10 in the large cell": -0.5}}], "agreement_of_the_methods": "HSE06, r²SCAN+rVV10 and rev-vdW-DF2 agree on the sign of the formation energy from the elements, and span 0.46 eV, or 6% of the largest. HSE06, screened hybrid, r²SCAN+rVV10 and rev-vdW-DF2 agree on its charge at mid-gap, though a level lies close to there. From the vacuum, the 4 functionals' (+2/+1) levels span 0.04 eV, or 2% of HSE06's gap. From the vacuum, the 4 functionals' (+1/0) levels span 0.05 eV, or 2% of HSE06's gap. From the vacuum, the 4 functionals' (0/-1) levels span 0.26 eV, or 12% of HSE06's gap. From the vacuum, the 4 functionals' (-1/-2) levels span 0.36 eV, or 16% of HSE06's gap.", "states": [{"charge": 2, "method": "HSE06", "net_spin_μB": 0, "structure": "One C lies 1.30 Å inwards and 0.43 Å sideways from a site of S, with 1 C at 1.26 Å and 3 Hf at 2.36 (×2) and 2.47 Å. One C lies 1.28 Å inwards and 0.43 Å sideways from a site of S, with 1 C at 1.26 Å and 3 Hf at 2.36 (×2) and 2.47 Å. The two sites are 3.55 Å apart. The sheet bends by 0.2 Å across the cell. The C and the other C are 1.27 Å apart.", "Bader_charges_e": ["C -0.75", "C -0.75"], "one_electron_levels_in_the_gap_eV": {"HSE06": ["1.88: empty, 36% on Hf, 36% on S, 28% on C"], "r²SCAN+rVV10 with spin–orbit coupling": ["1.19 (×2): empty"]}, "charge_correction_eV": 1.9, "nearest_atoms": ["C -0.54 0.31 0.11", "C 0.54 -0.31 -0.13", "Hf 1.14 1.97 -0.01", "Hf -1.14 -1.97 -0.01", "Hf 2.65 -1.53 0.27", "Hf -2.65 1.53 -0.28", "S -0.75 2.74 -1.53", "S -2.75 -0.72 -1.53", "S 0.75 -2.73 1.52", "S 2.74 0.72 1.52", "S -4.39 0.51 1.28", "S -2.64 3.55 1.28", "S 2.64 -3.55 -1.29", "S 4.39 -0.51 -1.29", "S 0.94 3.83 1.46", "S -2.85 -2.73 1.46", "S -0.94 -3.84 -1.46", "S 2.85 2.74 -1.46"]}, {"charge": 1, "method": "HSE06", "net_spin_μB": 1, "structure": "One C lies 1.26 Å inwards and 0.42 Å sideways from a site of S, with 1 C at 1.31 Å and 3 Hf at 2.27 (×2) and 2.37 Å. One C lies 1.25 Å inwards and 0.42 Å sideways from a site of S, with 1 C at 1.31 Å and 3 Hf at 2.27 (×2) and 2.37 Å. The two sites are 3.55 Å apart. The sheet bends by 0.2 Å across the cell. The C and the other C are 1.31 Å apart.", "largest_moments_μB": ["C 0.16", "C 0.16", "Hf 0.13", "Hf 0.13"], "Bader_charges_e": ["C -0.90", "C -0.90"], "one_electron_levels_in_the_gap_eV": {"HSE06": ["0.77: up, filled, 40% on S, 34% on C, 26% on Hf", "2.08: up, empty, 55% on Hf, 37% on S, 8% on C", "1.71: down, empty, 35% on Hf, 34% on S, 30% on C", "2.10: down, empty, 56% on Hf, 38% on S, 7% on C"], "r²SCAN+rVV10 with spin–orbit coupling": ["0.61: filled", "1.08: empty", "1.46 (×2): empty"]}, "charge_correction_eV": 0.48, "nearest_atoms": ["C -0.55 0.32 0.15", "C 0.55 -0.32 -0.15", "Hf 1.09 1.88 0.00", "Hf -1.09 -1.88 0.00", "Hf 2.57 -1.48 0.28", "Hf -2.57 1.49 -0.28", "S -0.76 2.77 -1.58", "S -2.78 -0.73 -1.58", "S 0.76 -2.77 1.58", "S 2.78 0.73 1.58", "S 4.38 -0.52 -1.27", "S 2.64 -3.54 -1.27", "S -2.64 3.54 1.27", "S -4.39 0.52 1.27", "S 0.92 3.80 1.46", "S -2.83 -2.70 1.46", "S 2.83 2.70 -1.46", "S -0.93 -3.80 -1.46"]}, {"charge": 0, "method": "HSE06", "net_spin_μB": 0, "structure": "One C lies 1.24 Å inwards and 0.40 Å sideways from a site of S, with 1 C at 1.35 Å and 3 Hf at 2.21 (×2) and 2.26 Å. One C lies 1.24 Å inwards and 0.40 Å sideways from a site of S, with 1 C at 1.35 Å and 3 Hf at 2.21 (×2) and 2.26 Å. The two sites are 3.55 Å apart. The sheet bends by 0.2 Å across the cell. The C and the other C are 1.36 Å apart.", "Bader_charges_e": ["C -1.04", "C -1.05"], "one_electron_levels_in_the_gap_eV": {"HSE06": ["0.70: filled, 40% on S, 33% on C, 27% on Hf", "2.07: empty, 53% on Hf, 33% on S, 13% on C"], "r²SCAN+rVV10 with spin–orbit coupling": ["0.58 (×2): filled", "1.43 (×2): empty"]}, "nearest_atoms": ["C -0.57 0.33 0.16", "C 0.57 -0.33 -0.16", "Hf 1.05 1.82 0.01", "Hf -1.05 -1.82 0.00", "Hf 2.48 -1.44 0.28", "Hf -2.49 1.44 -0.28", "S -0.76 2.79 -1.62", "S -2.80 -0.74 -1.62", "S 0.76 -2.79 1.62", "S 2.80 0.74 1.62", "S 4.37 -0.52 -1.26", "S -4.38 0.52 1.26", "S -2.64 3.53 1.26", "S 2.64 -3.53 -1.26", "S 2.82 2.69 -1.47", "S -0.91 -3.79 -1.47", "S -2.82 -2.69 1.47", "S 0.91 3.79 1.47"]}, {"charge": -1, "method": "HSE06", "net_spin_μB": 1, "structure": "One C lies 1.26 Å inwards and 0.38 Å sideways from a site of S, with 1 C at 1.38 Å and 3 Hf at 2.16 and 2.19 (×2) Å. One C lies 1.26 Å inwards and 0.38 Å sideways from a site of S, with 1 C at 1.38 Å and 3 Hf at 2.16 and 2.19 (×2) Å. The two sites are 3.55 Å apart. The sheet bends by 0.2 Å across the cell. The C and the other C are 1.38 Å apart.", "largest_moments_μB": ["Hf 0.16", "Hf 0.16", "C 0.13", "C 0.13", "Hf 0.06", "Hf 0.06"], "Bader_charges_e": ["C -1.15", "C -1.15"], "one_electron_levels_in_the_gap_eV": {"HSE06": ["0.59: up, filled, 41% on S, 32% on C, 27% on Hf", "1.59: up, filled, 45% on Hf, 32% on C, 24% on S", "0.64: down, filled, 40% on S, 32% on C, 28% on Hf"], "r²SCAN+rVV10 with spin–orbit coupling": ["0.51: filled", "0.55: filled", "1.28: filled", "1.52: empty"]}, "charge_correction_eV": 0.45, "nearest_atoms": ["C -0.58 0.34 0.14", "C 0.58 -0.34 -0.15", "Hf 2.43 -1.40 0.24", "Hf -2.43 1.40 -0.24", "Hf -1.04 -1.80 0.00", "Hf 1.04 1.80 0.00", "S -0.75 2.80 -1.61", "S -2.80 -0.75 -1.61", "S 0.75 -2.80 1.61", "S 2.80 0.75 1.61", "S -2.64 3.54 1.27", "S -4.39 0.51 1.27", "S 4.39 -0.52 -1.27", "S 2.64 -3.55 -1.27", "S 0.93 3.80 1.47", "S 2.83 2.70 -1.47", "S -0.92 -3.80 -1.47", "S -2.83 -2.70 1.47"]}, {"charge": -2, "method": "HSE06", "net_spin_μB": 0, "structure": "One C lies 1.28 Å inwards and 0.36 Å sideways from a site of S, with 1 C at 1.40 Å and 3 Hf at 2.12 and 2.17 (×2) Å. One C lies 1.28 Å inwards and 0.37 Å sideways from a site of S, with 1 C at 1.40 Å and 3 Hf at 2.12 and 2.17 (×2) Å. The two sites are 3.55 Å apart. The sheet bends by 0.2 Å across the cell. The C and the other C are 1.40 Å apart.", "Bader_charges_e": ["C -1.21", "C -1.21"], "one_electron_levels_in_the_gap_eV": {"HSE06": ["0.63: filled, 40% on S, 32% on C, 29% on Hf", "1.83: filled, 48% on Hf, 26% on C, 26% on S"], "r²SCAN+rVV10 with spin–orbit coupling": ["0.54 (×2): filled", "1.42 (×2): filled"]}, "charge_correction_eV": 1.84, "nearest_atoms": ["C -0.60 0.34 0.12", "C 0.60 -0.34 -0.12", "Hf 2.41 -1.39 0.21", "Hf -2.41 1.39 -0.21", "Hf -1.03 -1.78 0.00", "Hf 1.03 1.78 0.00", "S -0.74 2.80 -1.61", "S 0.74 -2.80 1.61", "S -2.80 -0.76 -1.61", "S 2.80 0.76 1.61", "S -2.64 3.56 1.28", "S 2.64 -3.56 -1.28", "S 4.40 -0.51 -1.28", "S -4.40 0.51 1.28", "S -0.93 -3.82 -1.47", "S 0.93 3.82 1.47", "S 2.84 2.71 -1.47", "S -2.84 -2.71 1.47"]}], "run_times": ["r²SCAN+rVV10 single point in our DFT code (36 atoms): 14 s on 4 vCPUs (AMD EPYC).", "r²SCAN+rVV10 rough relaxations of the search, up to eight in turn, in our DFT code, 13 runs (36 atoms): 74 to 945 s each on 4 vCPUs (AMD EPYC 9755).", "relaxations with a learned potential, and not DFT (36 atoms): 6 s on one shared H100.", "r²SCAN+rVV10 single point in our DFT code, 7 runs (108 atoms): 43 to 180 s each on 16 vCPUs (AMD EPYC, AMD EPYC 9755).", "r²SCAN+rVV10 relaxation in our DFT code, 5 runs (108 atoms): 192 to 497 s each on 16 vCPUs (AMD EPYC 9755, Intel Xeon 6975P-C).", "HSE06 single point in our DFT code (108 atoms): 17 s on one H200.", "HSE06 relaxation in our DFT code, 7 runs (108 atoms): 13 to 24 s each on one H100.", "HSE06 search for a lower electronic state in our DFT code, 5 runs (108 atoms): 36 to 55 s each on one H100.", "r²SCAN+rVV10 search for a lower electronic state in our DFT code, 5 runs (108 atoms): 548 to 936 s each on 16 vCPUs (AMD EPYC 9755).", "screened hybrid single point in our DFT code (108 atoms): 38 s on one H200.", "screened hybrid single point with a search for a lower electronic state in our DFT code, 5 runs (108 atoms): 49 to 105 s each on one H100.", "rev-vdW-DF2 single point in our DFT code (108 atoms): 30 s on 16 vCPUs (AMD EPYC).", "rev-vdW-DF2 relaxation with a search for a lower electronic state in our DFT code, 5 runs (108 atoms): 171 to 407 s each on 16 vCPUs (AMD EPYC 9755).", "r²SCAN+rVV10 spin–orbit single point in our DFT code (108 atoms): 22 s on one H100.", "r²SCAN+rVV10 spin–orbit single point with a search for a lower electronic state in our DFT code, 5 runs (108 atoms): 21 to 39 s each on one H100.", "r²SCAN+rVV10 single point in our DFT code (192 atoms): 13 s on one H200.", "r²SCAN+rVV10 relaxation in our DFT code, 5 runs (192 atoms): 17 to 32 s each on one H100."]}